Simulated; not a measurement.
{"formula": "ScMgAl4", "space_group": "F-43m", "property": "orbital make-up of the electronic states", "method": {"name": "r²SCAN, with Löwdin's projections of the states", "program": "our DFT code", "known_error": "In our tests on 61 crystals, our DFT code and VASP agreed within 0.05 eV on a centre and 1 point on a share nine times in ten, but another choice of orbitals often changes a share by 10 to 60% of itself, and typically moves a centre by 0.1 eV, or by 0.3 for an early metal's d and 0.7 for a metal's p."}, "notes": ["Our DFT code projects the states on free atoms' orbitals, made orthogonal by Löwdin's method, and our own script averages over energy, so counts and shares are approximate.", "A shell's centre is the mean energy of the middle 80% of its filled states, over all its element's atoms, and its marks are the means around their 10% and 90% points. Its count includes its share of the bonds, so a formally empty shell has one too.", "Energies are from the Fermi level, and states are counted down to −17 eV. A shell may have gaps between its marks, so its centre is a mean and needn't be a level. Weight in a distant band can pull a mark far out, and the centre too.", "Densities of states are of both spins, and are converged to about 5%, except beside narrow peaks and in dips. Those at the Fermi level are averaged over about 0.1 eV, so beside a steep edge they take in its tail.", "The rest of the states lies in shells that aren't named, such as most elements' outer s, or in no orbital, as between the atoms. Most metals' empty p shells aren't projected on, so their neighbours' counts and shares take in part of that weight.", "The d shell of Sc is wide enough to take in part of the neighbours' states, so its weight in the filled states and at the Fermi level can be too high."], "structure": {"cell": {"a": 7.584}, "sites": [["Sc", "4a", 0, 0, 0], ["Mg", "4c", 0.25, 0.25, 0.25], ["Al", "16e", 0.6252, 0.6252, 0.6252]], "relaxed_in": "r²SCAN", "starting_structure": "a calculated one from the Alexandria database"}, "values": {"filled_shells": {"Sc 3d": {"electrons_per_atom": 1.9, "centre_eV": -1.55, "lower_mark_eV": -4.7, "upper_mark_eV": -0.2}, "Al 3p": {"electrons_per_atom": 2.5, "centre_eV": -3.64, "lower_mark_eV": -7.7, "upper_mark_eV": -0.7}}, "states_at_the_fermi_level_per_eV_per_atom": 0.56, "mean_states_per_eV_per_atom_in_ranges_from_the_fermi_level": {"−1.5 to 0 eV": 0.45, "−0.3 to 0 eV": 0.45, "0 to 0.3 eV": 0.71, "0 to 1.5 eV": 0.44}, "shares_at_the_fermi_level_percent": {"Sc 3d": 39, "Al 3p": 36, "the rest": 25}, "states_at_the_fermi_level_per_eV_per_atom_of_its_element": {"Sc 3d": 1.31, "Al 3p": 0.3}}, "ground_state": {"method": "r²SCAN", "program": "our DFT code", "energy_above_hull_meV_per_atom": 82, "magnetic_order": "none"}, "notes_on_the_results": {"notes": ["Within 1.5 eV of the Fermi level the density of states, per eV and atom and averaged over about 0.1 eV, is highest (0.75) at the upper end of that range. Within 1.5 eV of the Fermi level it is lowest (0.13) at +1.15 eV."]}, "run_times": {"this_property": ["Our DFT code, r²SCAN single point with density of states (6 atoms, 8×8×8 k-mesh, 15×15×15 k-mesh for the density of states): 11 s on 4 vCPUs (AMD EPYC)."]}}